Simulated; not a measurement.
{"formula": "SrCaCuO2Cl2", "space_group": "I4mm", "property": "Bader charges", "method": {"name": "r²SCAN+U (U = 3 eV on Cu), with Bader's analysis of the density", "program": "our DFT code", "known_error": "In our tests on over 100 crystals, our DFT code's and VASP's mean charges of an element differed by 0.01 e in the median, and by about 0.3 e at most, in perchlorates, where our DFT code's match a calculation with all the electrons."}, "notes": ["A Bader charge is not an oxidation state: in a salt it's usually smaller, and in an alloy it also counts how the atoms share the space.", "Our own script averages the atoms' charges, and gives any maximum of the density on a bond between two like atoms of a non-metal or metalloid to those atoms.", "The remaining notes are on the crystal's structure and ground state.", "In our tests on ten oxides and oxychlorides of divalent Cu, the gap in r²SCAN with a U missed measured ones by 0.4 eV on average, and was from 1.0 too narrow to 0.4 too wide.", "r²SCAN+U can choose the wrong magnetic order, or give one to a crystal that really has none."], "values": {"mean_charges_e": {"Sr": 1.6, "Ca": 1.6, "Cu": 1.09, "O": -1.33, "Cl": -0.82}, "mean_basin_volumes_Å3": {"Sr": 16.4, "Ca": 12.6, "Cu": 9.4, "O": 12.4, "Cl": 27.7}}, "structure": {"cell": {"a": 3.914, "c": 15.491}, "sites": [["Sr", "2a", 0, 0, 0], ["Ca", "2a", 0, 0, 0.2087], ["Cu", "2a", 0, 0, 0.6129], ["O", "4b", 0, 0.5, 0.1128], ["Cl", "2a", 0, 0, 0.4251], ["Cl", "2a", 0, 0, 0.7882]], "relaxed_in": "r²SCAN+U (U = 3 eV on Cu)", "starting_structure": "a calculated one from the Open Quantum Materials Database"}, "ground_state": {"method": "r²SCAN+U", "program": "our DFT code", "energy_above_hull_meV_per_atom": 7, "magnetic_order": "antiferromagnetic"}, "run_times": {"this_property": ["Our DFT code, r²SCAN+U single point with Bader charges (14 atoms, 200 k-points, spin-polarised): 37 s on 16 vCPUs (Intel Xeon)."]}}